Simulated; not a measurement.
{"formula": "CsNiPdF6", "space_group": "C2", "property": "magnetic ground state among collinear orders", "method": {"name": "r²SCAN+U (U = 2.4 eV on Ni)", "program": "dft", "known_error": "On oxides and halides with a U in our tests, it told rightly whether a magnet has a net moment or is an antiferromagnet in 158 of 184, missed measured ordered moments by 0.3 μB on average, and gave an order to 10 of 11 that really have none. Its competing phases and elements may have used any of our builds. Put on one zero, their energies agreed within 0.13 meV per atom in nine of ten, but about one magnetic run in fifty ended in another state."}, "notes": ["The moments are spins alone, and a site's is that within a sphere whose radius is about 0.4 of its atom's shortest bond.", "A label such as F1 counts that element's sites, in the structure's order."], "caution": "Some of these results are doubtful; see the notes after them.", "structure": {"cell": {"a": 5.424, "b": 9.185, "c": 6.628, "beta": 90.75}, "sites": [["Cs", "2a", 0, 0, 0], ["Ni", "2b", 0, 0.6653, 0.5], ["Pd", "2b", 0, 0.3296, 0.5], ["F", "4c", 0.1366, 0.4914, 0.6606], ["F", "4c", 0.1691, 0.8034, 0.6806], ["F", "4c", 0.179, 0.1796, 0.6577]], "relaxed_in": "r²SCAN+U (U = 2.4 eV on Ni)", "starting_structure": "a calculated one from the Alexandria database"}, "values": {"magnetic_order": "ferromagnetic", "kind_of_order_is_decided_in_this_method": false, "net_moment_μB_per_formula_unit": 3.0, "magnetisation_T": 0.21, "site_moments_μB": {"Ni": 1.74, "Pd": 0.62, "F1": 0.03, "F2": 0.15, "F3": 0.04}, "list_of_orders": [{"order": "spins opposed in none of the Ni–Pd pairs at 3.08 Å, none at 3.10 Å, none at 6.10 Å and all of the Ni–Ni pairs at 6.63 Å", "energy_meV_per_magnetic_atom": 0.0}, {"order": "parallel spins", "energy_meV_per_magnetic_atom": 0}, {"order": "spins opposed in none of the Ni–Pd pairs at 3.08 Å, half at 3.10 Å, none at 6.10 Å and none of the Ni–Ni pairs at 6.63 Å", "energy_meV_per_magnetic_atom": 1.2}, {"order": "spins opposed in all of the Ni–Pd pairs at 3.08 Å, none at 3.10 Å, all at 6.10 Å and none of the Ni–Ni pairs at 6.63 Å", "energy_meV_per_magnetic_atom": 2.7}, {"order": "Ni opposed to Pd (spins opposed in all of the Ni–Pd pairs at 3.08 Å, all at 3.10 Å, all at 6.10 Å and none of the Ni–Ni pairs at 6.63 Å)", "energy_meV_per_magnetic_atom": 4.8}]}, "ground_state": {"method": "r²SCAN+U", "program": "dft", "energy_above_hull_meV_per_atom": 74}, "notes_on_the_results": {"notes": ["By their coarse meshes of k-points, the list's energies can be several meV off.", "The magnetic order is undecided, since the lowest states are too close to rank with confidence. One of them has opposed spins and no net moment, and the values are for another.", "This is the lowest state found from 14 collinear starts. The list's distances and energies, per Ni or Pd atom, are from rougher runs with fewer k-points, on the structure relaxed from parallel spins. With the full k-points, and relaxed only where that promised a gain, the best other state lies within 0.1 meV per Ni or Pd atom of it. In the rougher runs, an opposed order at +1.2 meV per Ni or Pd atom has a gap in r²SCAN+U that is 0.08 eV wider than parallel spins'. The list leaves out further states, from +1.2 up.", "The crystal has moments on Pd, which has no U, and in our tests on such compounds the gap in r²SCAN+U was typically a third of HSE06's."]}}